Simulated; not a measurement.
{"formula": "Ca12MgAg6", "space_group": "Im-3", "property": "Bader charges", "method": {"name": "r²SCAN, with Bader's analysis of the density", "program": "our DFT code", "known_error": "In our tests on over 100 crystals, our DFT code's and VASP's mean charges of an element differed by 0.01 e in the median, and by about 0.3 e at most, in perchlorates, where our DFT code's match a calculation with all the electrons."}, "notes": ["A Bader charge is not an oxidation state: in a salt it's usually smaller, and in an alloy it also counts how the atoms share the space.", "Our own script averages the atoms' charges, and gives any maximum of the density on a bond between two like atoms of a non-metal or metalloid to those atoms.", "Electrons between the atoms, as in an electride, count as an atom's unless the density has a maximum there."], "structure": {"cell": {"a": 10.651}, "sites": [["Ca", "24g", 0, 0.1821, 0.297], ["Mg", "2a", 0, 0, 0], ["Ag", "12e", 0.1282, 0, 0.5]], "relaxed_in": "r²SCAN", "starting_structure": "a calculated one from the Alexandria database"}, "values": {"mean_charges_e": {"Ca": 1.19, "Mg": -3.29, "Ag": -1.83}, "mean_basin_volumes_Å3": {"Ca": 20.1, "Mg": 87.3, "Ag": 45.9}}, "ground_state": {"method": "r²SCAN", "program": "our DFT code", "energy_above_hull_meV_per_atom": 47, "magnetic_order": "none"}, "run_times": {"this_property": ["Our DFT code, r²SCAN single point with Bader charges (19 atoms, 6×6×6 k-mesh): 9 s on 16 vCPUs (AMD EPYC)."]}}